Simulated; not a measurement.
{"formula": "TiP2O7", "space_group": "P2_1", "property": "orbital make-up of the electronic states", "method": {"name": "r²SCAN, with Löwdin's projections of the states", "program": "our DFT code", "known_error": "In our tests on 61 crystals, our DFT code and VASP agreed within 0.05 eV on a centre and 1 point on a share nine times in ten, but another choice of orbitals often changes a share by 10 to 60% of itself, and typically moves a centre by 0.1 eV, or by 0.3 for an early metal's d and 0.7 for a metal's p."}, "notes": ["Our DFT code projects the states on free atoms' orbitals, made orthogonal by Löwdin's method, and our own script averages over energy, so counts and shares are approximate.", "A shell's centre is the mean energy of the middle 80% of its filled states, over all its element's atoms, and its marks are the means around their 10% and 90% points. Its count includes its share of the bonds, so a formally empty shell has one too.", "What a shell has below the lowest energy that is counted, as in the 2s bands of N, O and F, is left out, so its count can be short.", "Energies are from the valence-band top, and states are counted down to −12 eV. A shell may have gaps between its marks, so its centre is a mean and needn't be a level. Weight in a distant band can pull a mark far out, and the centre too.", "The shares of the highest filled and the lowest empty state are means over any states that are degenerate with them. Those within 0.3 eV can differ, since a flatter band nearby can outweigh that state.", "The rest of the states lies in shells that aren't named, such as most elements' outer s, or in no orbital, as between the atoms. Most metals' empty p shells aren't projected on, so their neighbours' counts and shares take in part of that weight.", "The remaining notes are on the crystal's structure and ground state.", "In a wide-gap oxide of Ti, V, Nb, Ta, Mo or W, the gap in r²SCAN is typically 0 to 15% below the measured edge of absorption, by our tests."], "values": {"filled_shells": {"Ti 3d": {"electrons_per_atom": 1.9, "centre_eV": -3.8, "lower_mark_eV": -6.8, "upper_mark_eV": -1.2}, "P 3p": {"electrons_per_atom": 1.0, "centre_eV": -5.26, "lower_mark_eV": -8.3, "upper_mark_eV": -2.2}, "O 2p": {"electrons_per_atom": 5.0, "centre_eV": -2.85, "lower_mark_eV": -6.6, "upper_mark_eV": -0.6}}, "shares_within_0.3_eV_of_the_valence_band_top_percent": {"O 2p": 98, "Ti 3d": 1, "the rest": 1}, "shares_within_0.3_eV_of_the_conduction_band_bottom_percent": {"Ti 3d": 82, "O 2p": 12, "P 3p": 3, "the rest": 4}, "shares_of_the_highest_filled_state_percent": {"O 2p": 98, "Ti 3d": 1, "the rest": 1}, "shares_of_the_lowest_empty_state_percent": {"Ti 3d": 83, "O 2p": 8, "P 3p": 5, "the rest": 4}}, "structure": {"cell": {"a": 4.854, "b": 8.003, "c": 7.004, "beta": 105.71}, "sites": [["Ti", "2a", 0.2134, 0, 0.2304], ["P", "2a", 0.2412, 0.7401, 0.6129], ["P", "2a", 0.3899, 0.3157, 0.0039], ["O", "2a", 0.0219, 0.1849, 0.3277], ["O", "2a", 0.1495, 0.442, 0.9517], ["O", "2a", 0.1611, 0.847, 0.4276], ["O", "2a", 0.2815, 0.1399, 0.02], ["O", "2a", 0.4205, 0.8648, 0.779], ["O", "2a", 0.4191, 0.8238, 0.1353], ["O", "2a", 0.4335, 0.5932, 0.5983]], "relaxed_in": "r²SCAN", "starting_structure": "a calculated one from the Materials Project"}, "ground_state": {"method": "r²SCAN", "program": "our DFT code", "energy_above_hull_meV_per_atom": 10, "magnetic_order": "none"}, "notes_on_the_results": {"notes": ["The remaining notes are on the crystal's structure and ground state.", "The crystal lies 10 meV per atom above another structure of this formula, one built by analogy with a form of TiAs₂O₇, in space group P2_1/c."]}, "run_times": {"this_property": ["Our DFT code, r²SCAN single point with density of states (20 atoms, 72 k-points, 756-point k-mesh for the density of states): 56 s on 16 vCPUs (AMD EPYC)."]}}